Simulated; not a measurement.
{"formula": "PdAuSnSb", "space_group": "P3m1", "property": "relaxed structure and formation energy", "method": {"name": "r²SCAN", "program": "dft", "known_error": "On compounds other than oxides and halides in our tests, it missed measured formation enthalpies by 0.06 eV per atom and volumes by 1.6% on average. Its competing phases and elements may have used any of our builds. Put on one zero, their energies agreed within 0.13 meV per atom in nine of ten, but about one magnetic run in fifty ended in another state."}, "notes": ["A learned potential took the relaxation's first steps, and DFT finished it. No distortion of lower symmetry was looked for, except any that an order of spins or orbitals brings, so the crystal may be unstable against one.", "The values with spin–orbit coupling rest on a further run, with no atom moved. All the others leave it out.", "The hull is built from a list of measured and predicted phases of these elements, in the same method. Most of those were relaxed by a learned potential and then loosely by DFT, which in a few left the potential's cell as it was.", "In our tests the cohesive energies of 22 transition metals missed by 0.4 eV per atom on average, and a compound carries its elements' errors in proportion.", "The states at the Fermi level are averaged over about 0.1 eV.", "The formation energy is relative to fcc Pd (ferromagnetic in r²SCAN, unlike the real metal; the moments lower that metal by about 10 meV per Pd atom), fcc Au, grey Sn and rhombohedral Sb.", "Our list of phases has no other structure of this formula, so none was compared.", "r²SCAN puts grey tin, the reference for Sn, about 0.1 eV per atom too far below white tin, the metal (against the real difference in Mehl et al., arXiv:2010.07168). So a metal's formation energy can be about 0.1 eV too high for each Sn atom, as our fit to measured intermetallics also finds, with a wide scatter. That changes its energy above the hull only where elemental Sn is a competing phase."], "values": {"formation_energy_eV_per_atom": -0.282, "energy_above_hull_meV_per_atom": 11, "cohesive_energy_eV_per_atom": 3.61, "band_gap_eV": 0.0, "states_at_fermi_level_per_eV_per_atom": 0.37, "unenhanced_sommerfeld_coefficient_mJ_per_K2_per_mol_of_atoms": 0.88, "density_g_per_cm3": 10.38, "volume_Å3_per_atom": 21.76, "magnetic_order": "none", "formation_energy_with_spin_orbit_eV_per_atom": -0.282, "band_gap_with_spin_orbit_eV": 0.0, "states_at_fermi_level_with_spin_orbit_per_eV_per_atom": 0.38, "dimensions_of_bonding": 3, "is_polar": true, "nearest_neighbours_Å": {"Pd–Sb": 2.77, "Pd–Sn": 2.77, "Pd–Au": 2.79}, "neighbours": {"Pd": "3 Sb at 2.77 Å, 3 Sn at 2.77 Å and 2 Au at 2.79 and 2.81 Å", "Au": "2 Pd at 2.79 and 2.81 Å, 3 Sn at 2.87 Å and 3 Sb at 2.88 Å", "Sn": "3 Pd at 2.77 Å and 3 Au at 2.87 Å", "Sb": "3 Pd at 2.77 Å and 3 Au at 2.88 Å"}, "shortest_distances_of_other_pairs_Å": {"Sn–Sb": 3.56}, "lowest_mixture_of_other_formulas": [{"formula": "PdAuSn2", "space_group": "P-3m1", "share_of_atoms": 0.5, "formation_energy_eV_per_atom": -0.327, "structure_is_from": "the Materials Project"}, {"formula": "PdSb2", "space_group": "Pa-3", "share_of_atoms": 0.375, "formation_energy_eV_per_atom": -0.344, "structure_is_from": "the Materials Project"}, {"formula": "Au", "share_of_atoms": 0.125}], "energy_above_that_mixture_meV_per_atom": 11}, "structure": {"cell": {"a": 4.238, "c": 5.596}, "sites": [["Pd", "1a", 0, 0, 0], ["Au", "1a", 0, 0, 0.4979], ["Sn", "1b", "1/3", "2/3", 0.2308], ["Sb", "1c", "2/3", "1/3", 0.7696]], "relaxed_in": "r²SCAN", "before_relaxation": {"source": "a calculated one from the Alexandria database", "space_group": "P3m1", "cell": {"a": 4.279, "c": 5.65}, "sites": [["Pd", "1a", 0, 0, 0], ["Au", "1a", 0, 0, 0.4996], ["Sn", "1b", "1/3", "2/3", 0.231], ["Sb", "1c", "2/3", "1/3", 0.7736]]}}, "notes_on_the_results": {"notes": ["No lower state came from starting with parallel or opposed spins."]}, "run_times": {"relaxation_and_ground_state": ["The learned potential PET-MAD, first guess at the structure, which DFT may not use (4 atoms): 13 s on 4 vCPUs (AMD EPYC).", "r²SCAN single point, 8 runs: from 8 s (4 atoms, 108 k-points, spin-polarised) to 19 s (8 atoms, 243 k-points, spin-polarised, light settings) on 4 vCPUs (AMD EPYC), summing to 85 s.", "r²SCAN single point, 2 runs (8 atoms, 288 k-points, spin-polarised, light settings): 15 to 16 s each on 16 vCPUs (AMD EPYC).", "r²SCAN relaxation (4 atoms, 525 k-points, 4 steps): 14 s on 4 vCPUs (AMD EPYC).", "r²SCAN relaxation (4 atoms, 2,916 k-points, 5 steps): 36 s on 16 vCPUs (Intel Xeon).", "r²SCAN single point with band energies (4 atoms, 486 k-points, bands at 304 k-points): 18 s on 4 vCPUs (AMD EPYC).", "r²SCAN single point with density of states (4 atoms, 2,112 k-points): 24 s on 4 vCPUs (AMD EPYC).", "r²SCAN+SOC single point with density of states (4 atoms, 2,112 k-points): 30 s on 16 vCPUs (AMD EPYC).", "Together these used 36 vCPU-minutes."]}}